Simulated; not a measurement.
{"conductor": "RhSi (B20)", "space_group": "P2_13 (198)", "shape": "a free-standing wire along [111]", "atoms_in_the_bare_cut's_repeat": "Rh10Si10", "nominal_diameter_nm_at_r²SCAN's_lattice": 0.64, "series": ["The wires of RhSi (B20) along [111]"], "about": "The ballistic conductance counts the channels that are open along the current, with the atoms at rest. It's the most that this perfect periodic structure could pass, with ideal contacts, and isn't a resistivity: a real line conducts far less once it's longer than a mean free path, and roughness can scatter its surface's states most.", "method": "Plane-wave PAW DFT in VASP, in r²SCAN, PBEsol, RPBE and PBEsol+SOC, at 450 eV, with the datasets Si and Rh_pv, about 11 Å of vacuum and no dipole correction. The structure is r²SCAN's, and in PBEsol and RPBE it's scaled evenly to that method's own bulk volume, without being relaxed again. PBEsol+SOC adds spin–orbit coupling to PBEsol's converged potential, without further self-consistency. The self-consistent run, which gives the work function, has a Gaussian smearing of 0.06 eV, and k-points that span 60 Å or more. In its fixed potential we took the bands and their slopes at 30 k-points in r²SCAN, on a mesh that is 3 times as fine near the Fermi level. Our own script then continued each level linearly across its cell of that mesh, found the chemical potential at 300 K, and averaged the number of open channels over the electrons' energies. The bulk's values are calculated likewise, along the same direction. The nominal diameter and cross-section are those of a cylinder that holds the conductor's atoms at the bulk's mean volume for an atom. The excess energy is at 0 K, over as much of the bulk crystal as its atoms make. 1 fΩ m² is 10⁻¹⁵ Ω m², and one quantum is 77.5 µS.", "structure_found_by": "Of the round cuts of about this diameter through the crystal, we took the one that breaks the fewest bonds for its girth and keeps near the formula, by a count of bonds and not by DFT. It keeps r²SCAN's bulk lattice along its axis, in the shortest repeat. PBEsol relaxed all its atoms, both as cut and from a shaken start with no symmetry. The shaken one ended no lower, to within 7 meV, so r²SCAN then relaxed the other. Longer repeats and other packings weren't searched, so it needn't be the lowest form, and a real wire might reconstruct or break up. r²SCAN's relaxation has 0.1 eV of smearing, and k-points that span 40 Å or more. With those it also tried a start with parallel moments and one with mixed signs. No moment of 0.1 μB stayed that lowers the cell by 3 meV, so the final runs start with no spin. r²SCAN was also searched again with its final run's settings, from parallel and mixed moments, and the lowest settled state is taken if it's over 3 meV lower, in that method alone and with no further relaxation.", "tests": "Our sums gave free electrons' exact conductance within 1% in one, two and three dimensions, but they can miscount at a node or a small gap, usually upwards, unless the mesh there is very fine. Several metals' bulk conductances are within about 1% of those that a second code, our DFT code, gave by another method, and CoSi's and CuAl2's within 3%. A finer mesh moved most tested bulks' by at most about 1%. In six wires, of Cu, Ru, Mo, NiAl, CoSi and NbAs, a cutoff of 600 eV, 5 Å more vacuum or denser k-points in the self-consistent run moved r²SCAN's conductance by at most 1.3%, its excess energy by 0.2% and its work function by 0.09 eV (2%). Two other settings matter more. ", "lab_check": "The conductance hasn't been checked against measurements. The work functions missed our check, on 24 clean faces of ten elements, in films of 1.5 nm or more, against Derry, Kern and Worth's recommended values (as arXiv:1902.07811 quotes them). On average r²SCAN's were 0.28 eV (5.9%) off, PBEsol's 0.20 eV (4.2%) and RPBE's 0.41 eV (8.7%), mostly too low, where our mark was 5%. Their changes between faces were 38 to 43% off, against a mark of 35%, though about 89% had the right sign.", "doubts": ["Some of these results are doubtful; see the notes after them."], "results": {"r²SCAN": {"ballistic_conductance_along": {"[111]": {"in_quanta_of_2e2_over_h": 0.163, "per_area_of_the_cross_section_per_fOhm_m2": 0.0399, "the_bulk's_per_fOhm_m2": 0.1, "over_the_bulk's": 0.4, "quanta_with_the_chemical_potential_shifted_by_eV": {"-0.2": 2.4, "-0.1": 1.37, "+0.1": 1.17, "+0.2": 0.525}, "conductivity_over_the_bulk's_if_all_states_had_one_lifetime": 0.205}}, "gap_eV": 0.15, "density_of_states_at_the_chemical_potential_per_eV_and_atom_of_the_conductor": 0.0834, "the_bulk's_density_of_states": 0.126, "work_function_eV": 4.47, "excess_energy_eV_per_atom": 1.127, "excess_energy_per_nominal_surface_J_m2": 2.23}, "PBEsol": {"lengths_scaled_by": 0.9973, "ballistic_conductance_along": {"[111]": {"in_quanta_of_2e2_over_h": 0.348, "per_area_of_the_cross_section_per_fOhm_m2": 0.0854, "the_bulk's_per_fOhm_m2": 0.103, "over_the_bulk's": 0.833, "quanta_with_the_chemical_potential_shifted_by_eV": {"-0.2": 3.05, "-0.1": 1.72, "+0.1": 1.38, "+0.2": 0.434}, "conductivity_over_the_bulk's_if_all_states_had_one_lifetime": 0.423}}, "gap_eV": 0.11, "density_of_states_at_the_chemical_potential_per_eV_and_atom_of_the_conductor": 0.181, "the_bulk's_density_of_states": 0.132, "work_function_eV": 4.53, "excess_energy_eV_per_atom": 1.222, "excess_energy_per_nominal_surface_J_m2": 2.43}, "RPBE": {"lengths_scaled_by": 1.0112, "ballistic_conductance_along": {"[111]": {"in_quanta_of_2e2_over_h": 0.333, "per_area_of_the_cross_section_per_fOhm_m2": 0.0796, "the_bulk's_per_fOhm_m2": 0.105, "over_the_bulk's": 0.758, "quanta_with_the_chemical_potential_shifted_by_eV": {"-0.2": 3.19, "-0.1": 1.74, "+0.1": 1.16, "+0.2": 0.684}, "conductivity_over_the_bulk's_if_all_states_had_one_lifetime": 0.389}}, "gap_eV": 0.12, "density_of_states_at_the_chemical_potential_per_eV_and_atom_of_the_conductor": 0.187, "the_bulk's_density_of_states": 0.147, "work_function_eV": 4.35, "excess_energy_eV_per_atom": 0.941, "excess_energy_per_nominal_surface_J_m2": 1.82}, "PBEsol+SOC": {"lengths_scaled_by": 0.9973, "ballistic_conductance_along": {"[111]": {"in_quanta_of_2e2_over_h": 0.4, "per_area_of_the_cross_section_per_fOhm_m2": 0.0984, "the_bulk's_per_fOhm_m2": 0.101, "over_the_bulk's": 0.977, "quanta_with_the_chemical_potential_shifted_by_eV": {"-0.2": 2.89, "-0.1": 1.42, "+0.1": 1.46, "+0.2": 0.641}, "conductivity_over_the_bulk's_if_all_states_had_one_lifetime": 0.51}}, "gap_eV": 0.09, "density_of_states_at_the_chemical_potential_per_eV_and_atom_of_the_conductor": 0.204, "the_bulk's_density_of_states": 0.131}}, "agreement_on_the_conductance_per_area": {"[111]": {"range_across_methods_as_percent_of_their_mean": 77, "it_is": "within 3% of the bulk's in at least one method"}}, "inside_the_wire": {"about": "In r²SCAN.", "a_bond_joins_atoms_of_the_ideal_cut_within_A": 2.98, "percent_of_the_bulk's_bonds_lost": 39, "mean_change_in_a_bond's_length_percent": -2.6, "widest_distance_across_between_nuclei_A": 4.8, "percent_of_atoms_that_lost_a_bond": 90}, "structure_in_r²SCAN": {"repeat_A": [[8.1159, 0.0, 0.0]], "currents'_directions": {"[111]": [1.0, 0.0, 0.0]}, "atoms_A": [["Rh", 1.275, 4.125, 7.145], ["Si", 6.52, 4.125, 7.145], ["Rh", 4.952, 2.359, 7.941], ["Rh", 4.952, 4.319, 5.217], ["Rh", 4.952, 5.697, 8.276], ["Si", 3.334, 5.679, 6.608], ["Si", 3.334, 2.884, 6.067], ["Si", 3.334, 3.813, 8.759], ["Si", 0.355, 5.69, 5.533], ["Si", 0.354, 1.947, 6.595], ["Si", 0.354, 4.738, 9.306], ["Rh", 7.612, 2.678, 8.677], ["Rh", 7.612, 3.522, 5.125], ["Rh", 7.612, 6.175, 7.632], ["Rh", 2.348, 1.776, 7.767], ["Rh", 2.348, 4.76, 4.799], ["Rh", 2.348, 5.838, 8.868], ["Si", 5.883, 6.3, 6.029], ["Si", 5.883, 2.071, 5.819], ["Si", 5.883, 4.004, 9.586]]}, "notes_on_the_results": {"doubts": ["In r²SCAN, PBEsol, RPBE and PBEsol+SOC it has a gap, so only thermal carriers conduct, and their number is very unsure, as these functionals usually underestimate gaps. The work function is then counted from within that gap."]}, "run_times": ["r²SCAN relaxation of a bulk crystal, in VASP, 2 runs (8 atoms): 53 to 181 s each on 16 vCPUs (AMD EPYC).", "r²SCAN bands of a bulk crystal, in VASP (8 atoms): 1,156 s on 32 vCPUs (Intel Xeon).", "PBEsol relaxation of a bulk crystal, in VASP, 2 runs (8 atoms): 17 to 56 s each on 16 vCPUs (AMD EPYC, Intel Xeon).", "PBEsol bands of a bulk crystal, in VASP (8 atoms): 539 s on 32 vCPUs (AMD EPYC).", "RPBE relaxation of a bulk crystal, in VASP, 2 runs (8 atoms): 51 to 68 s each on 16 vCPUs (AMD EPYC, Intel Xeon).", "RPBE bands of a bulk crystal, in VASP (8 atoms): 1,160 s on 32 vCPUs (Intel Xeon).", "PBEsol bands with spin–orbit coupling of a bulk crystal, in VASP (8 atoms): 4,425 s on 32 vCPUs (Intel Xeon).", "PBEsol relaxation of a wire, in VASP, 2 runs (20 atoms): 557 to 701 s each on 32 vCPUs (AMD EPYC).", "r²SCAN relaxation of a wire, in VASP (20 atoms): 471 s on 32 vCPUs (Intel Xeon).", "r²SCAN single point of a wire, in VASP, 4 runs (20 atoms): 250 to 613 s each on 32 vCPUs (AMD EPYC, Intel Xeon).", "r²SCAN bands of a wire, in VASP (20 atoms): 1,338 s on 32 vCPUs (AMD EPYC).", "r²SCAN single point of a bulk crystal, in VASP (8 atoms): 338 s on 16 vCPUs (AMD EPYC).", "PBEsol bands of a wire, in VASP (20 atoms): 597 s on 32 vCPUs (AMD EPYC).", "PBEsol single point of a bulk crystal, in VASP (8 atoms): 218 s on 16 vCPUs (Intel Xeon).", "RPBE bands of a wire, in VASP (20 atoms): 546 s on 32 vCPUs (Intel Xeon).", "RPBE single point of a bulk crystal, in VASP (8 atoms): 163 s on 16 vCPUs (Intel Xeon).", "PBEsol bands with spin–orbit coupling of a wire, in VASP (20 atoms): 2,000 s on 32 vCPUs (AMD EPYC)."]}